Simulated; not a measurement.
{"series": "A molecule breaks one of a surface atom's bonds (the proton's relay: none; the surface: Si(100)-(2×1), with one H on each dimer atom; the site: 1; the bond: to *O (a back bond); the atom's end groups: H; the atom's bonds to the solid: 3; the O atoms in its back bonds: 1)", "what_changes": "the etchant", "about": "These values are gathered from the members' own records, and the series may have further members that aren't given here. A pair of members is compared in the methods that have both. The methods disagree on it if two put it in opposite orders, each by more than any stated margin, and it's otherwise too close to tell if one is within that margin. Signs are counted likewise. A percentage is null where the mean size is within the margin. Agreement between methods doesn't show that they're right.", "quantities": [{"quantity": "the reaction energy, in eV", "methods_and_checks": [{"for": ["HCl"], "about": "Plane-wave PAW DFT on slabs in VASP 6.6.1, with no zero-point terms. A learned potential proposed the structures, r²SCAN+rVV10 converged them, and any other method is a single point on those. Where 17 saddles from the same search were set against experiments, mostly for small molecules on silicon and metals, r²SCAN+rVV10's energy from the gas was off by 0.38 eV on average (70% of their mean size), and too low in 16. Against seven measured activation energies of eliminations from silanes, halodisilanes and germanes in the gas, r²SCAN+rVV10 with zero-point terms was off by 0.18 eV on average (8%), and missed our mark on the changes between like reactions (0.28 eV off, or about 100% of their mean size). On those molecules ωB97M-V (7%) and CCSD(T) (5%) met our marks. The highest step of one atom's removal didn't predict the measured activation energies of eight whole etches of Si and SiO₂, and missed our mark. Three of those, all by halogens or their atoms, had a stage for which no path to a stable product was found, and the other five were off by 0.8 eV on average (about 80%). These checks, and any counts of repeated searches, are from calculations in our DFT code, another code. The quickest 26 of 28 steps that were searched afresh in both codes had the same sort of outcome, though in one a search found only a part of the path. Their r²SCAN+rVV10 barriers and other energies differed by a mean 0.018 eV (under 2%), and by at most 0.05 eV but for two reaction energies (0.13 and 0.28 eV), whose searches probably found different products. The other 2 weren't compared. RPBE has no dispersion term, so can put a state that dispersion binds, as it does a large adsorbed molecule, far too high. The methods' agreement is therefore also counted without it. A value “on a cluster” is a hybrid's on the slab, corrected to the named method on a cluster that is cut from it, and so isn't independent of that hybrid's."}, {"for": ["H₂O₂"], "about": "Plane-wave PAW DFT on slabs in VASP 6.6.1, with no zero-point terms. A learned potential proposed the structures, r²SCAN+rVV10 converged them, and any other method is a single point on those. Where 17 saddles from the same search were set against experiments, mostly for small molecules on silicon and metals, r²SCAN+rVV10's energy from the gas was off by 0.38 eV on average (70% of their mean size), and too low in 16. Against seven measured activation energies of eliminations from silanes, halodisilanes and germanes in the gas, r²SCAN+rVV10 with zero-point terms was off by 0.18 eV on average (8%), and missed our mark on the changes between like reactions (0.28 eV off, or about 100% of their mean size). On those molecules ωB97M-V (7%) and CCSD(T) (5%) met our marks. The highest step of one atom's removal didn't predict the measured activation energies of eight whole etches of Si and SiO₂, and missed our mark. Three of those, all by halogens or their atoms, had a stage for which no path to a stable product was found, and the other five were off by 0.8 eV on average (about 80%). These checks, and any counts of repeated searches, are from calculations in our DFT code, another code. The quickest 26 of 28 steps that were searched afresh in both codes had the same sort of outcome, though in one a search found only a part of the path. Their r²SCAN+rVV10 barriers and other energies differed by a mean 0.018 eV (under 2%), and by at most 0.05 eV but for two reaction energies (0.13 and 0.28 eV), whose searches probably found different products. The other 2 weren't compared. RPBE has no dispersion term, so can put a state that dispersion binds, as it does a large adsorbed molecule, far too high. The methods' agreement is therefore also counted without it."}], "members": [{"member": "HCl", "note": "Its own record lists a doubt.", "r²SCAN+rVV10": 0.52, "CCSD(T) on a cluster": 0.64, "HSE06-D3(BJ)": 0.46, "rev-vdW-DF2": 0.46, "RPBE": 0.85, "ωB97M-V on a cluster": 0.51}, {"member": "H₂O₂", "note": "Its own record lists a doubt. A search for the etchant's first reaction there has a record of its own.", "r²SCAN+rVV10": 0.29, "HSE06-D3(BJ)": 0.44, "rev-vdW-DF2": 0.27, "RPBE": 0.95}], "agreement": {"margin": 0.03, "all methods but CCSD(T) on a cluster and RPBE and ωB97M-V on a cluster": {"on_each_member's_sign": {"agree": 2, "disagree": 0}, "on_each_pair's_order": {"agree": 0, "disagree": 0, "too_close_to_tell": 1}}, "all methods": {"on_each_member's_sign": {"agree": 2, "disagree": 0}, "on_each_pair's_order": {"agree": 0, "disagree": 1}}, "HSE06-D3(BJ) against r²SCAN+rVV10": {"on_each_member's_sign": {"agree": 2, "disagree": 0}, "on_each_pair's_order": {"agree": 0, "disagree": 0, "too_close_to_tell": 1}, "mean_difference": 0.045, "mean_absolute_difference_as_percent_of_the_mean_size": 25.9, "mean_absolute_difference_in_changes_between_members_as_percent_of_their_mean_size": 91.3}, "rev-vdW-DF2 against r²SCAN+rVV10": {"on_each_member's_sign": {"agree": 2, "disagree": 0}, "on_each_pair's_order": {"agree": 1, "disagree": 0}, "mean_difference": -0.04, "mean_absolute_difference_as_percent_of_the_mean_size": 9.9, "mean_absolute_difference_in_changes_between_members_as_percent_of_their_mean_size": 17.4}, "RPBE against r²SCAN+rVV10": {"on_each_member's_sign": {"agree": 2, "disagree": 0}, "on_each_pair's_order": {"agree": 0, "disagree": 1}, "mean_difference": 0.495, "mean_absolute_difference_as_percent_of_the_mean_size": 122.2, "mean_absolute_difference_in_changes_between_members_as_percent_of_their_mean_size": 143.5}}}]}